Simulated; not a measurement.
{"formula": "Ag4BrF3", "space_group": "Cmmm", "property": "optical response and colour of a metal", "method": {"name": "r²SCAN", "program": "dft", "known_error": "In our tests on 21 metals, its reflectance near 633 nm missed the measured one by 4 percentage points in the median, but by 19 to 28 in copper, TiN and AuAl₂, and in an earlier test by 38 in VN."}, "notes": ["The spectrum is that of independent particles, without local fields or spin–orbit coupling. The free electrons' damping isn't calculated, but taken as 0.1 eV. The transitions between bands are smeared by 0.1 eV, and their lifetimes, which would smooth peaks and dips, are left out.", "A reflectance is a flat surface's at normal incidence, and the colour is that of its mirror reflection in daylight. They and ε are means over polarisations. The film is free-standing and has that mean ε, and the sunlight is AM1.5G. The sphere is far smaller than the wavelength, and a value for a range is a mean over photon energy.", "r²SCAN puts the filled d bands of Ag too high, so any transitions from them begin too low, in a true metal by some tenths of an eV.", "The remaining notes are on the crystal's structure and ground state.", "r²SCAN puts Cu's and Ag's filled d levels too high, so such a compound's gap is typically 1 to 2 eV too narrow, and can close."], "caution": "Some of these results are doubtful; see the notes after them.", "structure": {"cell": {"a": 6.872, "b": 10.062, "c": 3.894}, "sites": [["Ag", "4g", 0.2169, 0, 0], ["Ag", "4j", 0, 0.2348, 0.5], ["Br", "2c", 0.5, 0, 0.5], ["F", "2d", 0, 0, 0.5], ["F", "4e", 0.25, 0.25, 0]], "relaxed_in": "r²SCAN", "starting_structure": "a calculated one from the Alexandria database"}, "values": {"unscreened_plasma_energy_of_free_electrons_eV": null, "polarisation_of_plasmon_and_onset": "none, as they are those of the mean ε", "lowest_plasmon_eV": null, "interband_onset_eV": 2.29, "reflectance_percent": {"450 nm": 19, "550 nm": 19, "633 nm": 17, "650 nm": 17}, "permittivity_at_633_nm": {"ε1": 5.7, "ε2": 0.26}, "interband_ε2": {"0.5 eV": 0.22, "0.75 eV": 0.17, "1 eV": 0.14, "1.25 eV": 0.13, "1.5 eV": 0.13, "2 eV": 0.29, "3 eV": 2.2, "5 eV": 3.4}, "colour_CIELAB": {"L*": 50, "a*": -3, "b*": -1, "C*": 3}, "sunlight_absorbed_by_an_opaque_piece_percent": 84, "daylight_through_a_10_nm_film_percent": 85, "width_of_hyperbolic_range_eV": 0.0, "absorption_of_a_small_sphere_in_water_um2_per_um3": {"400 to 700 nm": 4.1, "700 to 1350 nm": 0.27}, "mean_interband_ε2_from_800_to_2500_nm": 0.15}, "ground_state": {"method": "r²SCAN", "program": "dft", "energy_above_hull_meV_per_atom": 36, "magnetic_order": "none"}, "notes_on_the_results": {"notes": ["In this method it is a semimetal, whose few free carriers depend on how the Fermi level is smeared. Their plasma energy comes out about 0.2 eV, which is too rough to count as a value, and the plasmon gets none either.", "Up to 8 eV, the mean ε₂ of the transitions between bands has a local peak of 3.9 at 4.5 eV. It first reaches 1 at 2.29 eV.", "The absorption of a small sphere of it in water has no strong, clear peak between 0.5 and 5 eV, but rises to 33 μm² per μm³ by 5 eV. The sphere's plasmon needs ε₁ near −3.5 and a small ε₂."]}, "run_times": {"this_property": ["r²SCAN single point with independent-particle optics (8 atoms, 539 k-points, 94 bands, k·p interpolation between the k-points): 90 s on 4 vCPUs (Intel Xeon)."]}}